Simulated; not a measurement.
{"formula": "Sr2CoPdAs4", "space_group": "Amm2", "property": "magnetic ground state among collinear orders", "method": {"name": "r²SCAN", "program": "dft", "known_error": "On metals of V to Ni other than oxides and halides in our tests, it told rightly whether a magnet has a net moment or is an antiferromagnet in 82 of 96, made strong magnets' net moments 14% too large on average, and gave moments to 13 of 22 that have no magnetic order. Its competing phases and elements may have used any of our builds. Put on one zero, their energies agreed within 0.13 meV per atom in nine of ten, but about one magnetic run in fifty ended in another state."}, "notes": ["The moments are spins alone, and a site's is that within a sphere whose radius is about 0.4 of its atom's shortest bond.", "r²SCAN puts the magnetic metals Cr, Fe and Co too low in energy beside many of their compounds, so one that has been made can seem unstable, most of all where that element is among its competing phases.", "Plain r²SCAN's moments in the antiferromagnetic metals that we tested were about right where the measured ones are large, but 1 to 2 μB too high where those are about 2 μB or less. Plain r²SCAN also gives moments, small or large, to many metals that have no magnetic order."], "caution": "Some of these results are doubtful; see the notes after them.", "structure": {"cell": {"a": 4.557, "b": 4.447, "c": 16.691}, "sites": [["Sr", "2a", 0, 0, 0], ["Sr", "2b", 0.5, 0, 0.2106], ["Co", "2a", 0, 0, 0.7905], ["Pd", "2b", 0.5, 0, 0.4219], ["As", "2a", 0, 0, 0.3527], ["As", "2a", 0, 0, 0.6502], ["As", "2b", 0.5, 0, 0.5724], ["As", "2b", 0.5, 0, 0.8477]], "relaxed_in": "r²SCAN", "starting_structure": "a calculated one from the Open Quantum Materials Database"}, "values": {"magnetic_order": "antiferromagnetic", "kind_of_order_is_decided_in_this_method": true, "net_moment_μB_per_formula_unit": 0.0, "site_moments_μB": {"Co": [1.34, -1.34]}, "list_of_orders": [{"order": "the ground state's order (spins opposed in all of the Co–Co pairs at 4.45 Å, all at 4.56 Å and half at 8.64 Å)", "energy_meV_per_magnetic_atom": -59}, {"order": "spins opposed in all of the Co–Co pairs at 4.45 Å, none at 4.56 Å and half at 8.64 Å", "energy_meV_per_magnetic_atom": -20}, {"order": "spins opposed in none of the Co–Co pairs at 4.45 Å, all at 4.56 Å and none at 8.64 Å", "energy_meV_per_magnetic_atom": -11.0}, {"order": "parallel spins", "energy_meV_per_magnetic_atom": 0}]}, "ground_state": {"method": "r²SCAN", "program": "dft", "energy_above_hull_meV_per_atom": 58}, "notes_on_the_results": {"notes": ["By their coarse meshes of k-points, the list's energies can be several meV off.", "Spins are opposed in all of the Co–Co pairs at 4.45 Å and in all at 4.56 Å. The spins form alternating (111) layers, 3.1 Å apart.", "This is the lowest state found from 13 collinear starts. The list's distances and energies, per Co, are from rougher runs with fewer k-points, on one structure close to the final one. With the two compared states relaxed and with the full k-points, this state lies 40 meV per Co below parallel spins. The list leaves out further states, from +7.3 up."]}}